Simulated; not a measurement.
{"formula": "MnNi4Sb", "space_group": "C2/m", "property": "magnetocrystalline anisotropy and orbital moments", "method": {"name": "r²SCAN with spin–orbit coupling, in the projected form, by second variation, summed by tetrahedra", "program": "dft", "known_error": "On 20 ferromagnetic metals in our tests, given their measured structures and orders, it had the measured easy direction for 16 and the anisotropy constant within a factor of two for 10, but another order can reverse its sign. r²SCAN has no unique form for spins that can tilt. On 60 random magnets with small cells, in the DFT code but with smearing, older PAW data and coarser k-meshes, the spin–orbit part in its multicollinear form, which we trust less, differed from the projected form's by a median of 21%, and had the other sign for 6. In the projected form, second variation came within 10% of self-consistent runs for 56 of the 58 of those that had both."}, "notes": ["The anisotropy is for 0 K, and includes the dipolar energy. We haven't tested the orbital moments against measurements.", "An element's sites are numbered as they come in the structure.", "The remaining notes are on the crystal's structure and ground state.", "r²SCAN can give a metal moments that are too large, or that the real one lacks, and can choose the wrong order."], "values": {"anisotropy_constant_MJ_per_m3": 0.65, "anisotropy_energy_meV_per_magnetic_atom": 0.3, "easy_axis": "b", "hard_axis": "[201]", "direction_is_clear_of_the_k_point_error": true, "orbital_moments_μB": {"spins along b": {"Mn": 0.021, "Ni1": 0.02, "Ni2": 0.033, "Sb": 0.001}, "spins along [−0.01 0 1]": {"Mn": 0.018, "Ni1": 0.01, "Ni2": 0.026, "Sb": 0.003}}}, "structure": {"cell": {"a": 8.127, "b": 3.558, "c": 5.444, "beta": 108.17}, "sites": [["Mn", "2a", 0, 0, 0], ["Ni", "4i", 0.3307, 0, 0.1528], ["Ni", "4i", 0.3331, 0, 0.682], ["Sb", "2c", 0, 0, 0.5]], "relaxed_in": "r²SCAN", "starting_structure": "a calculated one from the Alexandria database"}, "ground_state": {"method": "r²SCAN", "program": "dft", "energy_above_hull_meV_per_atom": 104, "magnetic_order": "antiferromagnetic"}, "notes_on_the_results": {"notes": ["In the calculated order, spins are parallel out to 3.56 Å, and opposed in all of the Mn–Mn pairs at 4.44 Å and in none at 5.44 Å. The real crystal's pattern can be another.", "Spin–orbit coupling is added to the collinear state by second variation. In r²SCAN the spin moments within atomic spheres are Mn ±3.56, Ni1 ±0.21, Ni2 ±0.41 μB. The magnetic atoms are taken to be those of Mn.", "The easiest direction is b. Spins along [−0.01 0 1] cost 0.303 meV per magnetic atom more, and along [201], the hardest, 0.479. The barrier between the first two is K = 0.65 MJ/m³, to within about 0.01 from the k-points and how they are summed.", "In meV per magnetic atom, the energy along [−0.01 0 1] less that along b is made of +0.249 from spin–orbit coupling in second variation with smearing, +0.005 from removing the smearing and +0.048 from the dipolar fields between the atoms (without a sample's shape). Half the change in each element's spin–orbit energy is Mn −0.149, Ni +0.364, Sb +0.031. That splits what two elements cause together equally between them, and would add up to the first part if second order were exact.", "Orbital moments are means over a site's atoms, projected on orthogonalised (Löwdin) atomic orbitals, in second variation, and positive where parallel to the atom's spin.", "The dipolar part is summed over the spin density of the run without spin–orbit coupling. It leaves out each atom's field on itself, taking an atom to be all the points that lie nearest to it. With touching spheres as the atoms, it would be +0.047 meV per magnetic atom, in place of +0.048.", "In its projected form, r²SCAN sees the spin density only along the direction that is being tested, so a tilt of the spins away from that direction has no exchange field.", "The finest k-mesh has 2,160 points. The directions' energies are summed on it by tetrahedra, which have no smearing but converge more slowly with the k-mesh. The density, the spin and orbital moments and the elements' shares have a Gaussian smearing of 0.1 eV. The PAW data and the cutoff, of 528 eV, are the defaults of the DFT code."]}, "run_times": {"this_property": ["r²SCAN single point (12 atoms, 270 k-points, spin-polarised): 18 s on 8 vCPUs (Intel Xeon).", "NumPy and SciPy, dipolar sum over the spin density: 4 s on 8 vCPUs (Intel Xeon).", "r²SCAN single point with force-theorem magnetic anisotropy, continued from the converged state (12 atoms, 270 k-points, 2,160-point k-mesh for the non-self-consistent bands, spin-polarised): 6.3 min on 8 vCPUs (Intel Xeon).", "Together these used 53 vCPU-minutes."]}}